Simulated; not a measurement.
{"formula": "Sr2SnO4", "space_group": "I4/mmm", "property": "band gap", "method": {"name": "HSE06, without phonons or spin–orbit coupling, but for the values that name the coupling", "program": "dft"}, "notes": ["The change that spin–orbit coupling makes to the gap is from HSE06 made self-consistent with it.", "Coordinates of k are in the reciprocal axes of the conventional cell."], "structure": {"cell": {"a": 4.057, "c": 12.623}, "sites": [["Sr", "4e", 0, 0, 0.3537], ["Sn", "2a", 0, 0, 0], ["O", "4c", 0, 0.5, 0], ["O", "4e", 0, 0, 0.1633]], "relaxed_in": "r²SCAN", "starting_structure": "a calculated one from the Materials Project"}, "values": {"band_gap_eV": 4.51, "gap_type": "indirect", "valence_top_at": "zone-boundary point k = (0.5, 0.5, 0)", "conduction_bottom_at": "Γ", "least_direct_gap_eV": 4.89, "least_direct_gap_at": "Γ", "band_gap_with_spin_orbit_eV": 4.51, "least_direct_gap_with_spin_orbit_eV": 4.88}, "measured": ["Measured on Sr2SnO4 (Cmce): optical gap 4.6 eV (roughly, at an unstated temperature, by optical absorption)."], "ground_state": {"method": "r²SCAN", "program": "dft", "energy_above_hull_meV_per_atom": 6, "band_gap_eV": 3.58, "band_gap_with_spin_orbit_eV": 3.58, "magnetic_order": "none"}, "notes_on_the_results": {"notes": ["The remaining notes are on the crystal's structure and ground state.", "The crystal lies 6 meV per atom above another structure of this formula, one from the Materials Project in space group P4_2/ncm."], "on_the_method": {"known_error": "In our tests on crystals other than halides to which it gave 4 to 6 eV, HSE06 missed 14 measured band gaps by 0.4 eV on average, nearly always too narrow, and 28 edges of absorption by as much, either way."}}, "run_times": {"this_property": ["HSE06 single point with band energies (7 atoms, 75 k-points, bands at 2 k-points): 15 s on 16 vCPUs (AMD EPYC).", "HSE06 single point (7 atoms, 32 k-points): 6 s on 16 vCPUs (AMD EPYC).", "HSE06+SOC single point (7 atoms, 32 k-points): 53 s on 16 vCPUs (Intel Xeon).", "Together these used 20 vCPU-minutes."]}}